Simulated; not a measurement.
{"formula": "Sc2BrCl3", "space_group": "C2/m", "property": "refractive index and optical absorption", "method": {"name": "r²SCAN+rVV10 by independent particles, moved to HSE06's gap, without excitons, local fields, phonons or spin–orbit coupling", "program": "dft", "known_error": "We have no test on magnets, and in our tests on 54 other crystals with direct gaps over 1.2 eV, it missed the refractive index measured below the gap by 3% on average."}, "notes": ["The onsets share the error of HSE06's gap. We have no test on such magnets, and in our tests on 44 magnetic insulators of 3d metals HSE06 missed the measured gap by 0.7 eV on average.", "The remaining notes are on the crystal's structure and ground state.", "Without a U, the gap in r²SCAN+rVV10 of a compound with moments on an open d shell can be several times too narrow.", "r²SCAN+rVV10 can choose the wrong magnetic order, or give one to a crystal that really has none."], "caution": "Some of these results are doubtful; see the notes after them.", "structure": {"cell": {"a": 14.192, "b": 3.593, "c": 12.468, "beta": 116.68}, "sites": [["Sc", "4i", 0.2504, 0, 0.3949], ["Sc", "4i", 0.2534, 0, 0.8953], ["Br", "4i", 0.3762, 0, 0.7712], ["Cl", "4i", 0.114, 0, 0.9725], ["Cl", "4i", 0.1141, 0, 0.4789], ["Cl", "4i", 0.3554, 0, 0.2621]], "relaxed_in": "r²SCAN+rVV10", "starting_structure": "a calculated one from the Alexandria database"}, "values": {"refractive_index_at_long_wavelengths": 2.73, "electronic_permittivity": 7.8, "refractive_index_at_589_nm": 1.52, "refractive_index_at_589_nm_by_polarisation": {"along b": 1.0, "at 5° from c": 1.65, "nearly perpendicular to the bc plane": 1.92}, "birefringence_at_long_wavelengths": 1.438, "birefringence_at_589_nm": 0.915, "abbe_number": null, "onset_of_direct_absorption_at_1_per_μm_eV": 0.88, "onset_above_band_gap_eV": 0.1, "onset_of_direct_absorption_at_10_per_μm_eV": 1.22, "direct_absorption_at_589_nm_per_μm": 15, "efficiency_of_an_ideal_solar_cell_0.5_μm_thick_by_direct_absorption_percent": 23.0}, "ground_state": {"method": "r²SCAN+rVV10", "program": "dft", "energy_above_hull_meV_per_atom": 31, "magnetic_order": "antiferromagnetic"}, "notes_on_the_results": {"notes": ["Every transition is moved up by 0.57 eV, which makes the least direct gap 0.86 eV, as in HSE06. The band gap in HSE06 is 0.78 eV, and without phonons nothing is absorbed between the two.", "The transition across r²SCAN+rVV10's least direct gap is forbidden or nearly so: its Kane energy 2|p|²/m is under 0.01 eV. No transition at that point up to 3.0 eV higher has a mean Kane energy of 1 eV.", "The polarisations' onsets lie close together: their spread, from where one reaches 1 per μm to where all do, is 0.04 eV.", "Up to 8 eV, the mean ε₂, smoothed by 0.1 eV, has peaks of 13 at 1.3 eV, 6.2 at 1.9 eV and 6.0 at 2.8 eV.", "Light of 589 nm lies above the direct gap, so the index there is the real part of a complex one, which we haven't tested and which can change fast with the wavelength. The mean index rises by 0.0602 from 656 to 486 nm, for an Abbe number of 8.9, which doesn't count, since the crystal absorbs at or near those wavelengths.", "The mean indices, the absorption, its onsets and the efficiency are from n and k averaged over the three principal polarisations, whose permittivities are the eigenvalues of the complex tensor. The electronic permittivity is the mean of those eigenvalues in the static limit, and so needn't be the mean index squared. At 589 nm the three polarisations have indices of 1.00, 1.66 and 1.91, and coefficients 4πk/λ of 25, 20 and 1.0 per μm. Where the polarisations differ much, a real film or powder can be far from their mean, depending on its grains' size and orientation. Strong transitions at lower photon energies push at least one polarisation's ε₁ near or below zero there. Local fields and those transitions' lifetimes would move and weaken that resonance, so the values at this wavelength are only rough.", "Sunlight (AM1.5G) offers 55.7 mA/cm² above the band gap of 0.78 eV, of which a film 500 nm thick on a mirror, with no reflection at its front, absorbs 50.4 by direct transitions. With only the radiative loss of a perfect absorber with that gap, a film's efficiency would be 23.0%. That is as uncertain as the absorption near the edge.", "The shift exceeds the gap that it corrects, so the strength of the absorption near the edge is uncertain. Where that absorption is strong, the index is uncertain too, even at long wavelengths. In a magnet one shift for all transitions is crude, and those within an ion's own shell, which colour many such crystals, are missing. Local fields would lower the index and the absorption most for light polarised perpendicular to its layers. In our tests on four layered semiconductors, that index less the one within the layers was 0.2 to 0.6 too high, so a large birefringence may be half the real one, and a small one many times too small or of the wrong sign.", "The remaining notes are on the crystal's structure and ground state.", "Started from a learned potential's guess instead, DFT relaxes the crystal into another form, with space group C2/m and 23.82 Å³ per atom, which is 9 meV per atom lower, and which the energy above the hull doesn't count."]}, "run_times": {"this_property": ["HSE06 single point with band energies, 4 runs (24 atoms, 18 k-points, spin-polarised): from 60 s (bands at 7 k-points) to 2.8 min (bands at 21 k-points) on 32 vCPUs (Intel Xeon), summing to 6.2 min.", "r²SCAN+rVV10 single point with independent-particle optics (24 atoms, 80 k-points, 40-point k-mesh for the optics, 245 bands, k·p interpolation between the k-points, spin-polarised): 1.9 min on 16 vCPUs (Intel Xeon).", "r²SCAN+rVV10 single point with independent-particle optics (24 atoms, 80 k-points, 1 k-point for the optics, 70 empty bands, spin-polarised): 42 s on 16 vCPUs (Intel Xeon).", "Together these used 4.0 vCPU-hours."]}}